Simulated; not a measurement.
{"formula": "FeAl(BO3)2", "space_group": "R-3", "property": "altermagnetism and spin splitting", "method": {"name": "r²SCAN+U (U = 2.5 eV on Fe)", "program": "dft", "known_error": "Its classing of a given order agreed with a second analysis for all 137 antiferromagnets in our tests, so it is as sure as the calculated order and structure."}, "notes": ["These values belong to the calculated collinear order, which may well not be the real one, and another order would have others.", "The remaining notes are on the crystal's structure and ground state.", "In our tests on oxides, the gap in r²SCAN with a U missed measured ones by 0.5 eV on average, and was about as often too wide as too narrow.", "r²SCAN+U can choose the wrong magnetic order, or give one to a crystal that really has none."], "structure": {"cell": {"a": 4.551, "c": 14.162}, "sites": [["Fe", "3a", 0, 0, 0], ["Al", "3b", 0, 0, 0.5], ["B", "6c", 0, 0, 0.2462], ["O", "18f", 0.0141, 0.3093, 0.2468]], "relaxed_in": "r²SCAN+U (U = 2.5 eV on Fe)", "starting_structure": "a calculated one from the Alexandria database"}, "values": {"is_altermagnet": false, "largest_spin_moment_within_a_sphere_μB": 4.09}, "ground_state": {"method": "r²SCAN+U", "program": "dft", "energy_above_hull_meV_per_atom": 5, "magnetic_order": "antiferromagnetic"}, "notes_on_the_results": {"notes": ["In the calculated order, spins are opposed in 2/3 of the Fe–Fe pairs at 4.55 Å and in 2/3 at 5.40 Å. The real crystal's pattern can be another.", "It isn't an altermagnet, since a translation takes one spin's atoms to the other's, which makes the two spins' bands the same at every k-point. None of the orders that were searched is one."]}}